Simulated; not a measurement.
{"series": "Defects on Mg's site in MgO, at a charge of −2, as scatterers of heat", "what_changes": "the guest", "about": "These values are gathered from the members' own records, and the series may have further members that aren't given here. A pair of members is compared in the methods that have both. The methods disagree on it if two put it in opposite orders, each by more than any stated margin, and it's otherwise too close to tell if one is within that margin. Signs are counted likewise. A percentage is null where the mean size is within the margin. Agreement between methods doesn't show that they're right.", "quantities": [{"quantity": "the thermal resistivity that 1e20 defects per cm³ add at 300 K, in m K/kW", "methods_and_checks": ["Each value is from VASP's force constants in that method, our T-matrix for one defect, and phono3py's Boltzmann equation, with our own sum over the three lowest branches. HSE06 and PBEsol take part of their force constants from r²SCAN, so the three aren't independent. Scattering by free carriers is left out, and for dopants that give them the measured added resistivity is typically four times r²SCAN's. For other impurities r²SCAN's is typically off by a factor of 1.6, either way. Both missed our pass mark of 1.5. Defects nearly always lower the conductivity, so the tally of signs says little here."], "members": [{"member": "a vacancy", "r²SCAN": 5.91, "HSE06": 5.79, "PBEsol": 6.23}, {"member": "C", "note": "In r²SCAN the guest has moved 1.5 Å off the site of the Mg that it replaces, so it isn't a plain substitution, and is more like an interstitial beside a vacancy.", "r²SCAN": 14.8, "HSE06": 14.1, "PBEsol": 15.9}], "agreement": {"all methods": {"on_each_member's_sign": {"agree": 2, "disagree": 0}, "on_each_pair's_order": {"agree": 1, "disagree": 0}}, "HSE06 against r²SCAN": {"on_each_member's_sign": {"agree": 2, "disagree": 0}, "on_each_pair's_order": {"agree": 1, "disagree": 0}, "mean_difference": -0.41, "mean_absolute_difference_as_percent_of_the_mean_size": 4.0, "mean_absolute_difference_in_changes_between_members_as_percent_of_their_mean_size": 6.5}, "PBEsol against r²SCAN": {"on_each_member's_sign": {"agree": 2, "disagree": 0}, "on_each_pair's_order": {"agree": 1, "disagree": 0}, "mean_difference": 0.71, "mean_absolute_difference_as_percent_of_the_mean_size": 6.9, "mean_absolute_difference_in_changes_between_members_as_percent_of_their_mean_size": 8.8}}}, {"quantity": "the fall in the conductivity, as a mean over directions, at 300 K with 1e20 defects per cm³, in per cent", "methods_and_checks": ["Each value is from VASP's force constants in that method, our T-matrix for one defect, and phono3py's Boltzmann equation, with our own sum over the three lowest branches. HSE06 and PBEsol take part of their force constants from r²SCAN, so the three aren't independent. Scattering by free carriers is left out, and for dopants that give them the measured added resistivity is typically four times r²SCAN's. For other impurities r²SCAN's is typically off by a factor of 1.6, either way. Both missed our pass mark of 1.5. Defects nearly always lower the conductivity, so the tally of signs says little here."], "members": [{"member": "a vacancy", "r²SCAN": 22.9, "HSE06": 22.9, "PBEsol": 23.9}, {"member": "C", "note": "In r²SCAN the guest has moved 1.5 Å off the site of the Mg that it replaces, so it isn't a plain substitution, and is more like an interstitial beside a vacancy.", "r²SCAN": 42.7, "HSE06": 42.0, "PBEsol": 44.5}], "agreement": {"margin": 1.0, "all methods": {"on_each_member's_sign": {"agree": 2, "disagree": 0}, "on_each_pair's_order": {"agree": 1, "disagree": 0}}, "HSE06 against r²SCAN": {"on_each_member's_sign": {"agree": 2, "disagree": 0}, "on_each_pair's_order": {"agree": 1, "disagree": 0}, "mean_difference": -0.35, "mean_absolute_difference_as_percent_of_the_mean_size": 1.1, "mean_absolute_difference_in_changes_between_members_as_percent_of_their_mean_size": 3.5}, "PBEsol against r²SCAN": {"on_each_member's_sign": {"agree": 2, "disagree": 0}, "on_each_pair's_order": {"agree": 1, "disagree": 0}, "mean_difference": 1.4, "mean_absolute_difference_as_percent_of_the_mean_size": 4.3, "mean_absolute_difference_in_changes_between_members_as_percent_of_their_mean_size": 4.0}}}]}